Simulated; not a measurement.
{"formula": "Y2Ge", "space_group": "Cmcm", "property": "plasma frequency and Fermi velocity", "method": {"name": "r²SCAN", "program": "The DFT code and BoltzTraP2 26.3.1", "known_error": "In our tests on 28 metals, its plasma frequencies missed the measured ones by 13% in the median and were mostly too high, most of all in the magnets Fe and FeSn, at 1.7 and 2.6 times the measured."}, "notes": ["BoltzTraP2 interpolated the bands from 228 irreducible k-points. The sums over the Fermi surface are at 300 K, without spin–orbit coupling. The plasma frequency is Drude's, unscreened. All electrons are taken to have one mean free path λ, which isn't calculated. Correlations that make electrons heavier are left out."], "caution": "The crystal's structure or ground state is in some doubt; see the notes after the results.", "values": {"plasma_frequency_eV": 1.63, "rms_fermi_velocity_1e5_m_per_s": 3.27, "resistivity_times_mean_free_path_1e-16_ohm_m2": 63.8, "lowest_plasma_frequency_eV": 1.42, "highest_plasma_frequency_eV": 1.8, "resistivity_times_mean_free_path_along_best_axis_1e-16_ohm_m2": 51.2, "resistivity_times_mean_free_path_along_worst_axis_1e-16_ohm_m2": 82.5}, "structure": {"cell": {"a": 4.193, "b": 11.775, "c": 6.462}, "sites": [["Y", "4a", 0, 0, 0], ["Y", "4c", 0, 0.2901, 0.25], ["Ge", "4c", 0, 0.6147, 0.25]], "relaxed_in": "r²SCAN", "starting_structure": "a calculated one from the Open Quantum Materials Database"}, "ground_state": {"method": "r²SCAN", "program": "dft", "energy_above_hull_meV_per_atom": 77, "magnetic_order": "none"}, "notes_on_the_results": {"notes": ["The plasma frequency is 1.80 eV along a, 1.66 along b and 1.42 along c, with a root mean square of 1.63. On their own k-mesh, these sums have 0.25 states per eV and atom at the Fermi level.", "The resistivity times λ is 51.2 × 10⁻¹⁶ Ω m² along a, 65.1 along b and 82.5 along c, with a harmonic mean of 63.8.", "The remaining notes are on the crystal's structure and ground state.", "The crystal's relaxation began in space group Pnma with 12 atoms in the primitive cell, and ended within 0.03 Å of the higher symmetry of space group Cmcm.", "Started from a learned potential's guess instead, DFT relaxes the crystal into another form, with space group Pnma and 25.98 Å³ per atom, which is 16 meV per atom lower, and which the energy above the hull doesn't count."]}, "run_times": {"this_property": ["r²SCAN single point with band energies (6 atoms, 300 k-points, bands at 99 k-points): 12 s on 4 vCPUs (AMD EPYC).", "r²SCAN single point with band energies, 2 runs (6 atoms, 300 k-points): 7 s (bands at 228 k-points) and 9 s (bands at 320 k-points) on 16 vCPUs (AMD EPYC).", "BoltzTraP2, band interpolation and Boltzmann transport, 2 runs (6 atoms, 5 bands): 4 s (99 irreducible k-points) and 4 s (228 irreducible k-points) on 4 vCPUs (AMD EPYC).", "Together these used 5.6 vCPU-minutes."]}}